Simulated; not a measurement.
{"formula": "Tb2Cu2In", "space_group": "P4/mbm", "property": "plasma frequency and Fermi velocity", "method": {"name": "r²SCAN", "program": "Our DFT code and BoltzTraP2 26.3.1", "known_error": "In our tests on 28 metals, its plasma frequencies missed the measured ones by 13% in the median and were mostly too high, most of all in the magnets Fe and FeSn, at 1.7 and 2.6 times the measured."}, "notes": ["BoltzTraP2 interpolated the bands from 660 irreducible k-points. The sums over the Fermi surface are at 300 K, without spin–orbit coupling. The plasma frequency is Drude's, unscreened. All electrons are taken to have one mean free path λ, which isn't calculated. Correlations that make electrons heavier are left out.", "The remaining notes are on the crystal's structure and ground state.", "Tb is calculated as trivalent, with its 4f electrons held in the core, so their moment and levels are left out. Its PAW file is pslibrary's, regenerated with an added f projector that was set by agreement with VASP."], "structure": {"cell": {"a": 7.516, "c": 3.723}, "sites": [["Tb", "4g", 0.1739, 0.6739, 0], ["Cu", "4h", 0.3808, 0.8808, 0.5], ["In", "2b", 0, 0, 0.5]], "relaxed_in": "r²SCAN", "starting_structure": "a calculated one from the Materials Project"}, "values": {"plasma_frequency_eV": 3.68, "rms_fermi_velocity_1e5_m_per_s": 3.79, "resistivity_times_mean_free_path_1e-16_ohm_m2": 15.0, "lowest_plasma_frequency_eV": 3.08, "highest_plasma_frequency_eV": 4.65, "resistivity_times_mean_free_path_along_best_axis_1e-16_ohm_m2": 10.4, "resistivity_times_mean_free_path_along_worst_axis_1e-16_ohm_m2": 19.1}, "ground_state": {"method": "r²SCAN", "program": "our DFT code", "energy_above_hull_meV_per_atom": 0, "magnetic_order_without_4f_moments": "none"}, "notes_on_the_results": {"notes": ["The plasma frequency is 3.08 eV in the ab plane and 4.65 along c, with a root mean square of 3.68. On their own k-mesh, these sums have 0.76 states per eV and atom at the Fermi level.", "The resistivity times λ is 19.1 × 10⁻¹⁶ Ω m² in the ab plane and 10.4 along c, with a harmonic mean of 15.0."]}, "run_times": {"this_property": ["Our DFT code, r²SCAN single point with band energies (10 atoms, 216 k-points, bands at 48 k-points): 19 s on 4 vCPUs (AMD EPYC).", "Our DFT code, r²SCAN single point with band energies, 6 runs (10 atoms, 216 k-points): from 11 s (bands at 110 k-points) to 23 s (bands at 660 k-points) on 16 vCPUs (AMD EPYC), summing to 1.8 min.", "BoltzTraP2, band interpolation and Boltzmann transport, 4 runs (10 atoms, 8 bands): from 4 s (48 irreducible k-points) to 11 s (660 irreducible k-points) on 4 vCPUs (AMD EPYC), summing to 29 s.", "Together these used 32 vCPU-minutes."]}}